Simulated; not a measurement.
{"formula": "WMoS4", "space_group": "Cmm2", "property": "Seebeck coefficient against doping and temperature", "of": {"carriers": "electrons"}, "method": {"name": "Boltzmann equation at a constant relaxation time, on HSE06's bands with spin–orbit coupling, as our own script fitted them to its levels and r²SCAN's", "program": "The DFT code and BoltzTraP2 26.3.1"}, "notes": ["BoltzTraP2 interpolated the bands from 378 k-points that symmetry leaves distinct, and misses further points near the edges by about 1 meV.", "Each mass is that of one parabolic band with as many electrons and the same conductivity or Seebeck coefficient.", "The values without an axis are for grains of all orientations side by side.", "While one sign of carrier conducts, the coefficient depends on how the relaxation time changes with energy, and not on its length. The second set of values has scattering in proportion to the density of states, which in doped crystals missed measurements by more, nearly always falling short, and sometimes had the wrong sign.", "Doping only moves the Fermi level in the static crystal's bands, which is crude at 10²¹ per cm³. Phonon drag and polarons are left out, and whether the crystal can be so doped or so heated isn't calculated."], "caution": "Some of these results are doubtful; see the notes after them.", "structure": {"cell": {"a": 3.179, "b": 12.644, "c": 5.488}, "sites": [["W", "2a", 0, 0, 0], ["Mo", "2b", 0, 0.5, 0.4978], ["S", "4e", 0, 0.1233, 0.3318], ["S", "4e", 0, 0.3769, 0.833]], "relaxed_in": "r²SCAN+rVV10", "starting_structure": "a calculated one from the Open Quantum Materials Database"}, "values": {"net_doping_per_cm3": [1e+18, 1e+19, 1e+20, 1e+21], "seebeck_coefficient_microvolt_per_K": {"300 K": [-581, -386, -207, -66], "600 K": [-687, -489, -295, -122], "900 K": [-742, -544, -347, -163]}, "seebeck_coefficient_with_scattering_by_density_of_states_microvolt_per_K": {"300 K": [-478, -285, -127, -36], "600 K": [-605, -408, -222, -72], "900 K": [-668, -471, -277, -104]}, "seebeck_coefficient_by_axis_microvolt_per_K": {"a": {"300 K": [-587, -391, -209, -62], "600 K": [-684, -486, -291, -116], "900 K": [-735, -537, -340, -156]}, "b": {"300 K": [-540, -345, -177, -80], "600 K": [-683, -486, -297, -148], "900 K": [-760, -563, -368, -192]}, "c": {"300 K": [-596, -400, -217, -65], "600 K": [-691, -493, -297, -119], "900 K": [-740, -542, -345, -158]}}, "conductivity_over_relaxation_time_1e18_per_ohm_m_s": {"300 K": [0.042, 0.42, 4.3, 39], "600 K": [0.04, 0.4, 4.0, 37], "900 K": [0.037, 0.37, 3.7, 34]}, "conductivity_over_relaxation_time_by_axis_1e18_per_ohm_m_s": {"a": {"300 K": [0.054, 0.54, 5.5, 50], "600 K": [0.052, 0.52, 5.2, 46], "900 K": [0.046, 0.46, 4.6, 41]}, "b": {"300 K": [0.025, 0.24, 2.1, 17], "600 K": [0.019, 0.19, 1.9, 18], "900 K": [0.018, 0.18, 1.8, 18]}, "c": {"300 K": [0.049, 0.49, 5.2, 51], "600 K": [0.05, 0.5, 5.0, 47], "900 K": [0.046, 0.46, 4.6, 42]}}, "undoped_seebeck_coefficient_microvolt_per_K": {"900 K": -60}, "undoped_seebeck_coefficient_with_scattering_by_density_of_states_microvolt_per_K": {"900 K": 626}, "undoped_seebeck_coefficient_by_axis_microvolt_per_K": {"a": {"900 K": -108}, "b": {"900 K": 269}, "c": {"900 K": -231}}, "undoped_conductivity_over_relaxation_time_1e18_per_ohm_m_s": {"900 K": 0.00087}, "undoped_conductivity_over_relaxation_time_by_axis_1e18_per_ohm_m_s": {"a": {"900 K": 0.001}, "b": {"900 K": 0.00063}, "c": {"900 K": 0.00093}}, "undoped_carriers_of_each_sign_per_cm3": {"900 K": 1.2e+16}, "fermi_level_above_the_conduction_band_bottom_eV": {"300 K": [-0.1, -0.04, 0.04, 0.17], "600 K": [-0.27, -0.15, -0.02, 0.15], "900 K": [-0.46, -0.28, -0.1, 0.12]}, "conductivity_mass_in_electron_masses": {"300 K": [0.66, 0.66, 0.66, 0.72], "600 K": [0.7, 0.7, 0.7, 0.76], "900 K": [0.76, 0.76, 0.77, 0.83]}, "seebeck_mass_in_electron_masses": {"300 K": [2.0, 2.0, 2.2, 2.3], "600 K": [2.2, 2.2, 2.3, 2.3], "900 K": [2.3, 2.3, 2.3, 2.3]}, "highest_power_factor_over_relaxation_time_1e10_W_per_m_K2_s": {"300 K": 22, "600 K": 56, "900 K": 90}, "doping_at_that_power_factor_per_cm3": {"300 K": 3e+20, "600 K": 7e+20, "900 K": 1e+21}, "seebeck_coefficient_at_that_power_factor_microvolt_per_K": {"300 K": -132, "600 K": -145, "900 K": -163}, "gap_of_these_bands_eV": 1.49}, "ground_state": {"method": "r²SCAN+rVV10", "program": "dft", "energy_above_hull_meV_per_atom": 3, "magnetic_order": "none"}, "notes_on_the_results": {"notes": ["The bands are r²SCAN's, corrected by a fit to HSE06's own levels at 67 k-points. Near the edges the fit misses a point that is left out of it by about 5 meV, on average.", "The bands have a gap of 1.49 eV, against a gap of 1.04 eV in r²SCAN with spin–orbit coupling.", "Within 0.3 eV of their bottom, the conduction bands have minima at a point near k = (0.2, 0, 0.5) (2 valleys, with one spin), at a point near k = (0.35, 0, 0) (2 valleys, with one spin), at a point near k = (0.33, 0, 0) (2 valleys, with one spin, 0.03 eV higher), at a point near k = (0.19, 0.01, 0.5) (2 valleys, with one spin, 0.08 eV higher) and further off at other points. Here k is in the reciprocal axes of the conventional cell. Valleys with a barrier of under 15 meV between them count as one. Where the coupling parts the spins, a valley that is named for a point may lie beside it.", "The undoped values hang on the gap, and the coefficient above all on the assumption that electrons and holes have the same relaxation time. At 900 K the two sets disagree even in its sign, so the bands alone don't settle it. At 900 K they hold only for a perfect crystal, since a real one's defects can outnumber so few carriers. At 300 and 600 K the gap is too wide for the sums to give them.", "The highest power factor is sought among the dopings of 10¹⁷ to 10²¹ per cm³ that give the coefficient the carriers' own sign, and leave the Fermi level within 0.5 eV of the gap. At 900 K it is still rising at one of those limits.", "The remaining notes are on the crystal's structure and ground state.", "At its size, the gap in r²SCAN+rVV10 is typically 20 to 40% too narrow, by our tests, and can be under half the real one."], "on_the_method": {"known_error": "In our only tests with gaps over 1 eV in r²SCAN, on three oxides and TiCoSb, whose gaps reach 2.2 eV, it fell short of all 14 measured coefficients, typically by a third."}}, "run_times": {"this_property": ["r²SCAN single point, 2 runs (6 atoms): 5 s (120 k-points) and 9 s (360 k-points) on 4 vCPUs (AMD EPYC).", "r²SCAN single point with band energies, 3 runs (6 atoms, 120 k-points): from 6 s (bands at 35 k-points) to 8 s (bands at 29 k-points) on 4 vCPUs (AMD EPYC), summing to 22 s.", "r²SCAN+SOC single point with band energies, 4 runs (6 atoms, 120 k-points): from 9 s (bands at 80 k-points) to 19 s (bands at 213 k-points) on 16 vCPUs (AMD EPYC), summing to 52 s.", "r²SCAN+SOC single point with band energies, 2 runs (6 atoms, 120 k-points): 12 s (bands at 4 k-points) and 18 s (bands at 26 k-points) on 4 vCPUs (AMD EPYC).", "Gaussian-process model of a hybrid's correction to the bands, 3 runs: 2 to 3 s each on 4 vCPUs (AMD EPYC), summing to 8 s.", "HSE06+SOC single point with band energies, 2 runs (6 atoms, 80 k-points, light settings): 72 s (bands at 18 k-points) and 88 s (bands at 23 k-points) on 16 vCPUs (AMD EPYC).", "BoltzTraP2, band interpolation and Boltzmann transport (6 atoms, 12 bands, 378 irreducible k-points): 11 s on 4 vCPUs (AMD EPYC).", "BoltzTraP2, band interpolation and search for valleys (6 atoms, 12 bands, 378 irreducible k-points): 7 s on 4 vCPUs (AMD EPYC).", "Together these used 63 vCPU-minutes."]}}